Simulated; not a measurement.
{"formula": "SrUN2", "space_group": "R-3m", "property": "relaxed structure and formation energy", "method": {"name": "r²SCAN", "program": "dft", "known_error": "On compounds of Pa to Cm in our tests, with or without rVV10, it missed over 50 measured formation enthalpies by 0.07 to 0.08 eV per atom and 147 volumes by 2.2% on average. Its competing phases and elements may have used any of our builds. Put on one zero, their energies agreed within 0.13 meV per atom in nine of ten, but about one magnetic run in fifty ended in another state."}, "notes": ["A learned potential took the relaxation's first steps, and DFT finished it. No distortion of lower symmetry was looked for, except any that an order of spins or orbitals brings, so the crystal may be unstable against one.", "The values with spin–orbit coupling rest on a further run, with no atom moved and the spins started along c. All the others leave it out. With Pa to Cm we haven't tested the coupling's effect on the formation energy against measurement, and it can differ much between functionals and between programs.", "The hull is built from a list of measured and predicted phases of these elements, in the same method. Most of those were relaxed by a learned potential and then loosely by DFT, which in a few left the potential's cell as it was.", "In our tests the cohesive energies of Th to Cm missed by up to 1 eV per atom.", "The states at the Fermi level are averaged over about 0.1 eV.", "The formation energy is relative to fcc Sr (ferromagnetic in r²SCAN, unlike the real metal; the moments lower that metal by about 8 meV per Sr atom), α-U and N₂ molecules.", "Our list of phases has no other structure of this formula, so none was compared.", "A partly filled 5f shell has several states in r²SCAN, and a calculation can end in one that is up to 0.1 eV per atom above the lowest, with another gap and another ranking of the magnetic orders. In our tests, r²SCAN's volumes for metals with moments on uranium ran from 4% too small to 7% too large. In our tests against measurement, r²SCAN bound U₂N₃ too strongly, by 0.12 to 0.15 eV per atom, though it had UN's formation energy right.", "The moments on uranium are the spins alone, without the orbital moment, which opposes the spin and is usually as large or larger. The real moments on uranium, and their order, may be quite different, and in many such metals they vanish.", "Uranium has no stable isotope, so this crystal is radioactive.", "DFT can miss strong correlation in the 5f bands of uranium, so the real states at the Fermi level may be quite different.", "r²SCAN can give a metal moments that are too large, or that the real one lacks, and can choose the wrong order."], "caution": "Some of these results are doubtful; see the notes after them.", "structure": {"cell": {"a": 3.587, "c": 17.878}, "sites": [["Sr", "3a", 0, 0, 0], ["U", "3b", 0, 0, 0.5], ["N", "6c", 0, 0, 0.2322]], "relaxed_in": "r²SCAN", "before_relaxation": {"source": "a calculated one, made by putting other elements into a structure from the Materials Project or the Crystallography Open Database and relaxing it with the learned potential PET-OMat", "space_group": "R-3m", "cell": {"a": 3.561, "c": 17.899}, "sites": [["Sr", "3a", 0, 0, 0], ["U", "3b", 0, 0, 0.5], ["N", "6c", 0, 0, 0.2306]]}}, "values": {"formation_energy_eV_per_atom": -1.406, "energy_above_hull_meV_per_atom": 14, "cohesive_energy_eV_per_atom": 5.61, "band_gap_eV": 0.0, "states_at_fermi_level_per_eV_per_atom": 0.54, "unenhanced_sommerfeld_coefficient_mJ_per_K2_per_mol_of_atoms": 1.28, "density_g_per_cm3": 8.84, "volume_Å3_per_atom": 16.6, "magnetic_order": "antiferromagnetic", "kind_of_order_is_decided_in_this_method": false, "net_moment_μB_per_formula_unit": 0.0, "formation_energy_with_spin_orbit_eV_per_atom": -1.434, "band_gap_with_spin_orbit_eV": 0.0, "states_at_fermi_level_with_spin_orbit_per_eV_per_atom": 0.61, "dimensions_of_bonding": 3, "is_polar": false, "nearest_neighbours_Å": {"U–N": 2.38, "Sr–N": 2.75}, "neighbours": {"Sr": "6 N at 2.75 Å [SrN₆ octahedron, angles 81 to 99°]", "U": "6 N at 2.38 Å and 6 U at 3.59 Å [UN₆ octahedron, angles 82 to 98°]", "N": "3 U at 2.38 Å and 3 Sr at 2.75 Å"}, "shortest_distances_of_other_pairs_Å": {"Sr–Sr": 3.59, "Sr–U": 3.63}, "lowest_mixture_of_other_formulas": [{"formula": "Sr2UN3", "space_group": "Fddd", "share_of_atoms": 0.75, "formation_energy_eV_per_atom": -1.387, "structure_is_by_analogy": true}, {"formula": "UN", "space_group": "R-3m", "share_of_atoms": 0.25, "formation_energy_eV_per_atom": -1.516, "structure_is_from": "the Materials Project"}], "energy_above_that_mixture_meV_per_atom": 14}, "notes_on_the_results": {"notes": ["Through its 6 N, Sr shares edges with 6 Sr and 6 U, and corners with 6 U. Through its 6 N, U shares edges with 6 Sr and 6 U, and corners with 6 Sr.", "The relaxed crystal is itself among the listed phases, one from OQMD.", "The magnetic order is undecided, since the lowest states are too close to rank with confidence.", "The starting structure's symmetry leaves electrons in a partly filled degenerate level, so strains that split it were tried too, and led to this state.", "Spin–orbit coupling, which the search of orders leaves out, splits an f shell's levels by itself, so the real crystal may gain nothing by distorting.", "A distortion to a lower symmetry strains the crystal by up to 1.4% and shifts atoms by up to 0.05 Å, which is averaged out in the structure that is given. Before that averaging, U has 6 N (2 at 2.30 and 4 at 2.42 Å)."]}, "run_times": {"relaxation_and_ground_state": ["r²SCAN single point, 5 runs (spin-polarised): from 15 s (4 atoms, 256 k-points, light settings) to 62 s (4 atoms, 864 k-points, light settings) on 4 vCPUs (Intel Xeon), summing to 3.5 min.", "r²SCAN relaxation, 6 runs (spin-polarised): from 45 s (4 atoms, 784 k-points, 6 steps) to 5.2 min (16 atoms, 144 k-points, 10 steps) on 16 vCPUs (Intel Xeon), summing to 18 min.", "r²SCAN single point, 9 runs (light settings): from 9 s (4 atoms, 864 k-points) to 49 s (8 atoms, 128 k-points, spin-polarised) on 4 vCPUs (Intel Xeon), summing to 4.3 min.", "r²SCAN single point, 12 runs (spin-polarised): from 8 s (8 atoms, 432 k-points, light settings) to 99 s (16 atoms, 1,200 k-points) on 16 vCPUs (Intel Xeon), summing to 6.6 min.", "r²SCAN single point with band energies (8 atoms, 768 k-points, bands at 453 k-points, spin-polarised): 28 s on 16 vCPUs (Intel Xeon).", "r²SCAN single point with density of states (8 atoms, 128 k-points, 1,024-point k-mesh for the density of states, spin-polarised): 13 s on 16 vCPUs (Intel Xeon).", "r²SCAN+SOC single point with density of states (8 atoms, 128 k-points, 1,024-point k-mesh for the density of states): 32 s on 16 vCPUs (Intel Xeon).", "Together these used 7.4 vCPU-hours."]}}